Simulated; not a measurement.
{"formula": "LaCoIn", "space_group": "Pnma", "property": "magnetic ground state among collinear orders", "method": {"name": "r²SCAN", "program": "dft", "known_error": "On metals of V to Ni other than oxides and halides in our tests, it told rightly whether a magnet has a net moment or is an antiferromagnet in 82 of 96, made strong magnets' net moments 14% too large on average, and gave moments to 13 of 22 that have no magnetic order. Its competing phases and elements may have used any of our builds. Put on one zero, their energies agreed within 0.13 meV per atom in nine of ten, but about one magnetic run in fifty ended in another state."}, "notes": ["The moments are spins alone, and a site's is that within a sphere whose radius is about 0.4 of its atom's shortest bond.", "r²SCAN puts the magnetic metals Cr, Fe and Co too low in energy beside many of their compounds, so one that has been made can seem unstable, most of all where that element is among its competing phases.", "Plain r²SCAN's moments in the antiferromagnetic metals that we tested were about right where the measured ones are large, but 1 to 2 μB too high where those are about 2 μB or less. Plain r²SCAN also gives moments, small or large, to many metals that have no magnetic order."], "caution": "Some of these results are doubtful; see the notes after them.", "structure": {"cell": {"a": 7.435, "b": 4.368, "c": 8.541}, "sites": [["La", "4c", 0.0364, 0.25, 0.1735], ["Co", "4c", 0.2664, 0.25, 0.8782], ["In", "4c", 0.1388, 0.25, 0.5599]], "relaxed_in": "r²SCAN", "starting_structure": "a guess, made by putting other elements into a known structure and scaling its cell"}, "values": {"magnetic_order": "antiferromagnetic", "kind_of_order_is_decided_in_this_method": true, "net_moment_μB_per_formula_unit": 0.0, "site_moments_μB": {"Co": [1.61, -1.61]}, "list_of_orders": [{"order": "the ground state's order (spins opposed in all of the Co–Co pairs at 4.25 Å, none at 4.41 Å and all at 4.65 Å)", "energy_meV_per_magnetic_atom": -27}, {"order": "spins opposed in half of the Co–Co pairs at 4.25 Å, none at 4.41 Å and all at 4.65 Å", "energy_meV_per_magnetic_atom": -26}, {"order": "spins opposed in none of the Co–Co pairs at 4.25 Å, none at 4.41 Å and all at 4.65 Å", "energy_meV_per_magnetic_atom": -7.6}, {"order": "spins opposed in half of the Co–Co pairs at 4.25 Å, none at 4.41 Å and half at 4.65 Å", "energy_meV_per_magnetic_atom": -4.5}, {"order": "parallel spins", "energy_meV_per_magnetic_atom": 0}]}, "ground_state": {"method": "r²SCAN", "program": "dft", "energy_above_hull_meV_per_atom": 207}, "notes_on_the_results": {"notes": ["By their coarse meshes of k-points, the list's energies can be several meV off.", "Another structure of this formula, one from Alexandria in space group C2/m, lies 96 meV per atom below the crystal.", "Spins are opposed in all of the Co–Co pairs at 4.31 Å and in none at 4.37 Å. The spins form alternating (100) layers, 3.7 Å apart.", "This is the lowest state found from 18 collinear starts. The list's distances and energies, per Co, are from rougher runs with fewer k-points, on the structure relaxed from parallel spins. With the two compared states relaxed and with the full k-points, this state lies 31 meV per Co below parallel spins. The list leaves out further states, from +1.3 up."]}}